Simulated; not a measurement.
{"formula": "Na2Ti9O19", "space_group": "C2/m", "property": "band gap", "method": {"name": "HSE06, without phonons or spin–orbit coupling, but for the values that name the coupling", "program": "dft", "known_error": "In our tests on 25 oxides of early transition metals to which it gave 2 to 4 eV, HSE06 missed the measured gap, mostly an edge of absorption, by 0.4 eV on average, and was usually too wide."}, "notes": ["HSE06's band edges were sought on its k-mesh, at points where the ground state's bands lie at or near their edges, and where its own levels pointed to a narrower gap. So a place that symmetry doesn't fix is usually taken from those bands, and is only rough.", "Coordinates of k are in the reciprocal axes of the conventional cell."], "structure": {"cell": {"a": 12.16, "b": 3.775, "c": 15.644, "beta": 103.99}, "sites": [["Na", "4i", 0.3287, 0, 0.0356], ["Ti", "2a", 0, 0, 0], ["Ti", "4i", 0.0812, 0, 0.7925], ["Ti", "4i", 0.1094, 0, 0.3801], ["Ti", "4i", 0.1879, 0, 0.6169], ["Ti", "4i", 0.2124, 0, 0.2021], ["O", "2b", 0, 0.5, 0], ["O", "4i", 0.0483, 0, 0.6529], ["O", "4i", 0.0773, 0, 0.2421], ["O", "4i", 0.0888, 0, 0.9096], ["O", "4i", 0.1342, 0, 0.5018], ["O", "4i", 0.1565, 0, 0.0859], ["O", "4i", 0.2472, 0, 0.7724], ["O", "4i", 0.2739, 0, 0.357], ["O", "4i", 0.354, 0, 0.6215], ["O", "4i", 0.3777, 0, 0.2042]], "relaxed_in": "r²SCAN", "starting_structure": "a calculated one from the Alexandria database"}, "values": {"band_gap_eV": 3.84, "gap_type": "indirect", "valence_top_at": "near k = (0, 0.5, 0)", "conduction_bottom_at": "zone-boundary point k = (0, 0, 0.5)", "least_direct_gap_eV": 4.2, "least_direct_gap_at": "zone-boundary point k = (0, 0, 0.5)", "band_gap_with_spin_orbit_eV": 3.84}, "ground_state": {"method": "r²SCAN", "program": "dft", "energy_above_hull_meV_per_atom": 21, "band_gap_eV": 2.7, "magnetic_order": "none"}, "notes_on_the_results": {"notes": ["Spin–orbit coupling doesn't change the gap in r²SCAN on this structure, and so is taken not to change HSE06's."]}, "run_times": {"this_property": ["HSE06 single point with band energies (30 atoms, 36 k-points, bands at 6 k-points): 2.7 min on 16 vCPUs (Intel Xeon).", "r²SCAN+SOC single point with band energies (30 atoms, 36 k-points, with a search for the band edges over many further k-points): 52 s on 16 vCPUs (Intel Xeon).", "Together these used 58 vCPU-minutes.", "Of these, the runs added for a study of the band edges with spin–orbit coupling (methods run: r²SCAN+SOC) used 14 vCPU-minutes.", "A calculation may also rest on runs that weren't added for it."]}}